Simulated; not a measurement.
{"formula": "K2CuGa3Se6", "space_group": "C2/c", "property": "relaxed structure and ground state", "method": {"name": "r²SCAN+D3", "program": "dft", "in_general": "The crystal is relaxed with density functional theory in a plane-wave PAW code, using r²SCAN+D3, with spin. That is r²SCAN, a meta-GGA functional, with the D3(BJ) correction for dispersion forces. DFT starts from a learned potential's guess (PET-MAD or PET-OMat) where that lies near the starting structure, and from the starting structure too where the guess goes far. A few collinear magnetic orders are tried wherever a moment survives, and the relaxation keeps the starting symmetry unless such an order lowers it. All this is at 0 K, for perfectly ordered crystals, without zero-point energy, spin–orbit coupling or a Hubbard U. D3 adds an attraction between pairs of atoms, whose strength goes by their elements and their numbers of neighbours. It is used with Becke–Johnson damping and without its three-body term. D4 has one, but its pair terms differ too, since they depend on charges and have other fitted numbers. In the binding between layers, chains or molecules, that difference outweighed the triples in about half of 38 crystals that we compared. For some elements the pairs' strength can change abruptly with the number of neighbours, which put steps of up to 75 meV per atom in the energies of their measured crystals as we scaled the cells. Such steps turned up with Cr, Mn, Fe, Co, Ni, Ge, Mo, Tc, Ru, Pd, In, Sn, W, Re, Tl and Pb, though seldom with some of them."}, "structure": {"cell": {"a": 10.978, "b": 11.003, "c": 20.623, "beta": 97.7}, "sites": [["K", "8f", 0.0862, 0.1924, 0.0812], ["K", "8f", 0.1707, 0.433, 0.4186], ["Cu", "8f", 0.2504, 0.3129, 0.2501], ["Ga", "4e", 0, 0.0575, 0.25], ["Ga", "4e", 0, 0.5681, 0.25], ["Ga", "8f", 0.0337, 0.1873, 0.882], ["Ga", "8f", 0.2172, 0.4369, 0.619], ["Se", "8f", 0.0867, 0.3002, 0.5481], ["Se", "8f", 0.1008, 0.4338, 0.1813], ["Se", "8f", 0.1138, 0.057, 0.6797], ["Se", "8f", 0.1349, 0.1921, 0.3186], ["Se", "8f", 0.1496, 0.3176, 0.8201], ["Se", "8f", 0.1888, 0.074, 0.952]], "relaxed_in": "r²SCAN+D3", "starting_structure": "a measured one from the Crystallography Open Database", "before_relaxation": {"space_group": "C2/c", "cell": {"a": 11.031, "b": 11.05, "c": 20.808, "beta": 97.71}, "sites": [["K", "8f", 0.0847, 0.1906, 0.0797], ["K", "8f", 0.1667, 0.4371, 0.4196], ["Cu", "8f", 0.2499, 0.3129, 0.2504], ["Ga", "4e", 0, 0.0569, 0.25], ["Ga", "4e", 0, 0.5678, 0.25], ["Ga", "8f", 0.0323, 0.1871, 0.8809], ["Ga", "8f", 0.2174, 0.4381, 0.6202], ["Se", "8f", 0.0854, 0.302, 0.5499], ["Se", "8f", 0.101, 0.4343, 0.1808], ["Se", "8f", 0.1129, 0.0582, 0.6795], ["Se", "8f", 0.1355, 0.1903, 0.3184], ["Se", "8f", 0.1479, 0.3168, 0.8204], ["Se", "8f", 0.1862, 0.0725, 0.9505]]}}, "values": {"volume_Å3_per_atom": 25.72, "density_g_per_cm3": 4.44, "formation_energy_eV_per_atom": -0.954, "band_gap_eV": 1.69, "least_direct_gap_eV": 1.69, "magnetic_order": "none"}, "measured": ["Measured at an unlisted temperature: a = 11.031 Å, b = 11.050 Å, c = 20.808 Å and β = 97.71° (Ma et al., Inorganic Chemistry, 2003; COD 4313156). The relaxed volume is 1.8% smaller. In the measured cell, the relaxed fractional coordinates put every atom within 0.07 Å of its measured place."], "notes_on_the_results": {"notes": ["Relaxed K₂CuGa₃Se₆: space group C2/c, 48 atoms in the primitive cell, 25.72 Å³ per atom, 4.44 g/cm³", "Neighbours: K1 and K2 have 7 Se at 3.28 to 3.70 Å [1 more Se at 4.19 to 4.20 Å]. Cu has 4 Se (2 at 2.41 and 2 at 2.42 Å) [CuSe₄ tetrahedron, angles 106 to 115°]. Ga1, Ga2, Ga3 and Ga4 have 4 Se at 2.39 to 2.43 Å [GaSe₄ tetrahedron, angles 104 to 117°]. Se1 and Se6 have 2 Ga at 2.42 to 2.43 Å (106 to 107° apart) and 3 K (2 at 3.28 to 3.30 and 1 at 3.69 to 3.70 Å). Se2, Se3, Se4 and Se5 have 2 Ga at 2.39 to 2.41 Å, 1 Cu at 2.41 to 2.42 Å and 2 K at 3.31 to 3.40 Å. The shortest Ga–Ga distance is 3.81 Å, Cu–Ga 3.84 Å, K–K 3.87 Å and K–Cu 3.93 Å.", "Formation energy: −0.954 eV per atom, from bcc K (space group Im-3m), fcc Cu (space group Fm-3m), α-Ga (space group Cmce) and trigonal Se (space group P3_121).", "Magnetism: no moments survive from a start with parallel spins.", "Band gap (r²SCAN+D3): 1.69 eV, direct, at Γ."]}, "run_times": {"this_calculation": ["The learned potential PET-MAD, first guess at the structure, which DFT may not use (48 atoms): 14 s on 4 vCPUs (AMD EPYC).", "r²SCAN+D3 single point, 2 runs (48 atoms): 21 s (9 k-points, spin-polarised) and 25 s (36 k-points) on 16 vCPUs (AMD EPYC).", "r²SCAN+D3 relaxation (48 atoms, 9 k-points, 6 steps): 21 s on 16 vCPUs (AMD EPYC).", "r²SCAN+D3 single point with band energies, 2 runs (48 atoms, 9 k-points): 21 s (bands at 12 k-points) and 50 s (bands at 32 k-points) on 16 vCPUs (AMD EPYC).", "s-dftd3, D3 dispersion energies at several volumes (48 atoms): 1 s on 4 vCPUs (AMD EPYC).", "Together these used 38 vCPU-minutes."]}}